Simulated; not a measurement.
{"formula": "CrGeTe6", "space_group": "C2/m", "property": "electric field gradients and quadrupole couplings", "method": {"name": "r²SCAN+rVV10", "program": "dft", "known_error": "In our tests on 74 crystals, none a known magnet or with a U, 83 quadrupole couplings lay typically 10% from the measured ones, but small ones can be far off, and in four salts with nearly degenerate d orbitals Fe's Mössbauer splittings were mostly 1.6 to 3 times too large."}, "notes": ["The gradients are for atoms at rest. Vzz is the tensor's principal value of largest size. A coupling is the size of eQVzz/h, for the isotope's tabulated quadrupole moment Q (Stone, IAEA, INDC(NDS)-0833, 2021). A site's number counts its element's sites in the structure's order.", "Spin–orbit coupling is left out, which can move the gradients at and beside Te. In our tests it moved some heavy elements' by next to nothing, and Bi's in Bi₂Se₃ by over half.", "The gradients are those of the magnetic state, whose order, uneven filling of the orbitals or slight distortion can give a site a gradient or an asymmetry that the structure's symmetry forbids. Where it makes a site's atoms differ, the largest is given. An NQR line leaves out the hyperfine field of that order, which would split it.", "The remaining notes are on the crystal's structure and ground state.", "r²SCAN+rVV10 can give a metal moments that are too large, or that the real one lacks, and can choose the wrong order."], "caution": "The crystal's structure or ground state is in some doubt; see the notes after the results.", "values": {"sites": {"Cr": {"Vzz_1e21_V_per_m2": 2.24, "asymmetry": 0.21, "Vzz_axis": "towards a neighbouring Te", "isotope": "53Cr", "quadrupole_coupling_size_MHz": 8.13, "highest_NQR_line_MHz": 4.1}, "Ge": {"Vzz_1e21_V_per_m2": -11.1, "asymmetry": 0.09, "isotope": "73Ge", "quadrupole_coupling_size_MHz": 52.5, "highest_NQR_line_MHz": 8.74}, "Te1": {"Vzz_1e21_V_per_m2": -58.1, "asymmetry": 0.17}, "Te2": {"Vzz_1e21_V_per_m2": 44.3, "asymmetry": 0.17}, "Te3": {"Vzz_1e21_V_per_m2": 52.8, "asymmetry": 0.22}, "Te4": {"Vzz_1e21_V_per_m2": -57.3, "asymmetry": 0.06}, "Te5": {"Vzz_1e21_V_per_m2": 22.2, "asymmetry": 0.22}, "Te6": {"Vzz_1e21_V_per_m2": -20.1, "asymmetry": 0.77}}}, "structure": {"cell": {"a": 14.31, "b": 3.926, "c": 17.167, "beta": 100.21}, "sites": [["Cr", "4i", 0.2073, 0, 0.2455], ["Ge", "4i", 0.2389, 0, 0.4047], ["Te", "4i", 0.0883, 0, 0.1066], ["Te", "4i", 0.108, 0, 0.6379], ["Te", "4i", 0.1766, 0, 0.7971], ["Te", "4i", 0.3392, 0, 0.991], ["Te", "4i", 0.3708, 0, 0.5376], ["Te", "4i", 0.4214, 0, 0.7428]], "relaxed_in": "r²SCAN+rVV10", "starting_structure": "a calculated one from the Open Quantum Materials Database"}, "ground_state": {"method": "r²SCAN+rVV10", "program": "dft", "energy_above_hull_meV_per_atom": 128, "magnetic_order": "ferromagnetic", "kind_of_order_is_decided_in_this_method": false}, "notes_on_the_results": {"notes": ["By Löwdin's projections, Cr's d orbitals hold 4.92 electrons, and dxy + dx²−y² − (dxz + dyz)/2 − dz² is +0.01, with z along the axis of Vzz. These counts move charge from anions to cations, so they compare only between sites with like neighbours, and to about 0.03 electron. A positive imbalance makes Vzz more positive, but uneven p orbitals, which aren't counted, often outweigh it.", "At Ge, Te1, Te2, Te3, Te4, Te5 and Te6, a coarser mesh of k-points may change the gradient by up to a quarter, or by 0.04 × 10²¹ V/m² where it is small.", "The remaining notes are on the crystal's structure and ground state.", "The crystal's relaxation moved far from the starting structure.", "The magnetic order is undecided, since the lowest states are too close to rank with confidence."]}, "run_times": {"this_property": ["r²SCAN+rVV10 single point with electric field gradients, 2 runs (16 atoms, spin-polarised): 68 s (225 k-points) and 3.4 min (480 k-points) on 16 vCPUs (AMD EPYC).", "r²SCAN+rVV10 single point (16 atoms, 216 k-points, spin-polarised): 2.5 min on 16 vCPUs (AMD EPYC).", "Together these used 1.9 vCPU-hours."]}}